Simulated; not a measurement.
{"material": "amorphous SiO₂/largely crystalline HfO₂ with an oxide layer of 75% Th and 25% B", "family": "dipole layers between amorphous silica and largely crystalline hafnia", "design": {"dopant": "B", "codopant": "Th", "share": 75}, "added_cations_1e14_per_cm2": {"B": 1.81, "Th": 5.44}, "method": "Learned potentials made this structure. NEP89 quenched the two films, and PET-MAD relaxed them, and then, with every mass set to 25 u, melted the middle of the stack at 5000 K, held it at 3200 K for 4.5 ps, cooled it to 1400 K in 9 ps and then to 100 K, and relaxed it. r²SCAN at 500 eV (PAW, Γ point, dipole correction) then relaxed it for up to 12 steps, towards 0.12 eV/Å. Atoms tagged 0 stayed where the potentials put them, and those tagged 2 moved as one body. The undoped stacks' and crystalline oxides' values were calculated beforehand in the DFT code, with the same PAW files. A threshold shift is the vacuum step of a blank, which is the same stack with a layer of HfO₂, less this stack's.", "check_against_measurements": "This method missed its check: for six elements, differences between mean shifts were 0.32 V off, where 0.25 was allowed and predicting no change gives 0.44. That supports a large change's direction, and not its size. The other quantities are unchecked. No measured shift was compared for B. No measured shift was compared for Th.", "limits": "There is no silicon channel, gate metal or fixed charge, and the layer was put at the interface by hand. The potentials have no explicit long-range electrostatics. PET-MAD's energies favour large dipoles more than r²SCAN's do, so it probably exaggerates differences between layers. The slab's free faces can set its gap. The melt's height is fixed by an assumed volume for each oxide, which the added thickness mostly repeats.", "note": "This is one small glass. Its step scatters from glass to glass by 0.6 to 1.2 V, depending on the layer, so only the mean of many is a prediction. A state's shares are as the DFT code divides it among the atoms, and another division would give other shares.", "zero_of_the_shifts": "The blank only adds HfO₂ to HfO₂, which should shift nothing, yet its vacuum step lies 0.26 ± 0.05 V from that of the stack with no layer, for an unknown cause. So the zero of these shifts is unsure by about that much, and those from the blank were mostly more negative than the measured ones.", "threshold_shift_of_all_cells_V": {"mean": -0.376, "standard_error": 0.064, "cells": 128, "mean_from_the_stack_with_no_layer": -0.111}, "r2SCAN": {"vacuum_step_hafnia_less_silica_eV": -1.318, "slab_gap_eV": 4.385, "highest_filled_state_shares": {"O": 0.95, "Si": 0.02, "Hf": 0.0, "B": 0.0, "Th": 0.02}, "lowest_empty_state_shares": {"O": 0.39, "Si": 0.0, "Hf": 0.6, "B": 0.0, "Th": 0.0}, "threshold_shift_V": 0.028, "largest_force_left_eV_per_angstrom": 0.114, "dopants": {"B": {"effective_coordination_number": 2.86, "oxygen_bond_angstrom": 1.372, "share_of_its_oxygens_on_Si": 0.33, "share_of_its_oxygens_on_Hf": 0.17}, "Th": {"effective_coordination_number": 5.73, "oxygen_bond_angstrom": 2.348, "share_of_its_oxygens_on_Si": 0.55, "share_of_its_oxygens_on_Hf": 0.38}}, "Si_O_Si_bridges": 39, "oxygens_on_one_Si": 18, "O_O_bonds": 0}, "structure_from_the_learned_potentials": {"cell_angstrom": [10.5, 10.5, 29.0], "elements": "O Si O Si O O O Si Si Si Si O O O O O O O Si O O O O O O O O Si Si O O O Si Si Si Si O O O O O Si O Si Si O O Si O O O Si Si Si O O Si O O O O O O O O O O Si Si O O Si O O O Hf Hf O O O O Hf Hf O O Hf O O O Hf Hf O Hf O O O O O O Hf Hf Hf O Hf Hf O O O O O O O O O Hf Hf Hf O O O O Hf Hf O O O Hf O O Hf O Hf Hf O Hf O O O O Hf O O O O B Th Th O O Th O O O B Th O O O O O O O O O Th O Th", "tags": "00011100100010000111001100100010110000110000111000011111110011111011111012211122112222122111112111222211121111111112222122222211112121212212222211111111111111111111111", "positions_angstrom": [[5.39, 8.342, 5.689], [2.246, 3.444, 5.773], [2.34, 6.485, 7.757], [3.746, 7.966, 10.886], [8.932, 5.766, 10.152], [8.034, 0.294, 10.298], [1.194, 2.421, 5.055], [0.856, 8.887, 6.271], [8.972, 4.293, 9.38], [4.861, 2.137, 6.387], [2.404, 6.354, 6.128], [0.125, 1.775, 7.38], [9.736, 8.702, 9.871], [1.341, 10.381, 5.834], [5.27, 7.155, 8.004], [6.27, 3.005, 6.399], [5.158, 4.375, 8.248], [3.153, 4.121, 9.838], [8.723, 1.604, 11.06], [3.896, 3.98, 12.362], [3.773, 2.955, 5.48], [7.704, 4.504, 8.283], [3.633, 6.824, 14.521], [1.494, 4.985, 11.881], [3.962, 6.274, 5.759], [1.108, 8.76, 7.869], [2.611, 8.333, 9.742], [6.443, 4.4, 7.252], [5.823, 9.786, 6.302], [7.312, 9.922, 5.714], [7.272, 4.323, 14.146], [1.628, 7.661, 5.533], [4.442, 1.729, 16.312], [4.405, 2.417, 11.961], [0.986, 2.712, 8.36], [5.941, 8.342, 8.86], [6.418, 5.698, 6.26], [5.719, 9.681, 7.931], [1.704, 4.262, 14.373], [9.801, 5.044, 13.512], [4.353, 1.982, 7.938], [0.433, 1.247, 5.877], [5.031, 0.62, 5.829], [8.786, 10.09, 6.266], [8.663, 4.954, 14.715], [5.201, 8.32, 10.28], [3.474, 9.065, 12.013], [1.553, 7.498, 8.77], [9.752, 8.802, 6.003], [9.444, 0.815, 5.414], [1.853, 4.984, 5.438], [0.887, 5.272, 13.387], [9.762, 7.137, 10.53], [2.998, 4.887, 11.269], [9.724, 8.821, 14.162], [10.291, 1.286, 11.112], [2.178, 7.592, 14.857], [4.99, 2.517, 10.431], [0.121, 3.906, 9.007], [8.699, 10.322, 7.882], [7.501, 8.318, 9.163], [3.63, 6.385, 11.232], [8.965, 2.22, 18.115], [0.66, 6.696, 9.801], [1.777, 1.738, 9.37], [2.088, 3.343, 7.372], [9.625, 7.471, 12.109], [8.494, 9.606, 9.314], [4.349, 3.213, 9.078], [8.476, 3.024, 10.26], [8.043, 0.482, 16.132], [5.295, 6.881, 6.402], [6.318, 9.197, 18.208], [7.822, 0.321, 23.941], [7.494, 9.071, 22.127], [5.023, 5.437, 19.817], [7.619, 0.277, 18.125], [3.317, 6.022, 18.979], [10.263, 0.326, 23.89], [4.965, 9.078, 21.931], [8.93, 9.088, 17.483], [2.198, 4.153, 18.724], [1.131, 3.821, 22.416], [2.571, 3.82, 23.943], [5.012, 7.326, 23.889], [8.968, 5.571, 23.516], [9.21, 3.663, 15.609], [7.822, 3.821, 23.945], [2.244, 2.071, 22.128], [10.142, 2.11, 19.776], [9.843, 10.028, 15.742], [1.831, 7.248, 16.382], [7.577, 3.695, 18.666], [3.637, 0.381, 20.021], [2.572, 0.32, 23.942], [8.891, 3.785, 20.176], [5.507, 6.43, 15.809], [6.19, 0.304, 20.284], [7.494, 2.073, 22.129], [3.716, 5.571, 23.517], [3.717, 9.07, 23.516], [6.381, 3.823, 22.418], [8.702, 5.298, 18.14], [9.904, 5.622, 19.805], [9.918, 8.996, 19.801], [2.244, 9.071, 22.128], [1.248, 2.298, 18.371], [5.754, 7.32, 20.215], [2.329, 9.173, 14.684], [0.883, 3.876, 20.311], [0.591, 9.327, 12.283], [6.235, 3.734, 20.296], [5.377, 3.067, 16.057], [2.727, 4.109, 16.785], [4.92, 1.924, 19.751], [1.13, 0.321, 22.417], [8.968, 2.072, 23.518], [10.263, 3.827, 23.887], [10.217, 2.078, 21.932], [0.849, 7.311, 20.271], [7.822, 7.321, 23.942], [1.132, 7.322, 22.414], [8.967, 9.071, 23.517], [2.572, 7.32, 23.94], [10.216, 9.08, 21.931], [10.215, 5.58, 21.931], [4.989, 9.192, 19.755], [0.918, 0.414, 20.219], [0.804, 5.598, 18.336], [1.934, 7.376, 18.35], [2.244, 5.57, 22.128], [2.139, 0.218, 18.558], [6.381, 7.321, 22.416], [0.852, 9.087, 18.43], [6.381, 0.321, 22.416], [6.176, 5.261, 18.215], [7.494, 5.57, 22.13], [10.263, 7.326, 23.887], [3.793, 3.638, 19.784], [3.717, 2.07, 23.518], [4.966, 2.077, 21.934], [5.012, 3.825, 23.889], [5.012, 0.323, 23.888], [4.965, 5.58, 21.933], [4.923, 7.34, 14.99], [7.501, 2.11, 14.538], [4.02, 4.49, 15.066], [3.829, 1.461, 17.797], [9.995, 1.254, 14.696], [7.49, 7.083, 17.381], [8.065, 1.699, 12.513], [8.466, 6.308, 15.562], [1.224, 6.811, 13.806], [10.161, 8.548, 12.887], [1.588, 0.126, 10.851], [5.357, 1.91, 13.159], [8.779, 7.367, 19.656], [3.37, 8.877, 18.536], [3.152, 1.357, 12.057], [3.175, 1.926, 15.24], [5.312, 0.537, 15.676], [8.898, 0.245, 19.725], [5.303, 8.537, 14.56], [0.968, 0.384, 16.684], [0.785, 2.563, 15.901], [6.397, 1.971, 18.305], [4.06, 10.326, 13.895]]}, "structure_after_r2SCAN": {"cell_angstrom": [10.5, 10.5, 29.0], "elements": "O Si O Si O O O Si Si Si Si O O O O O O O Si O O O O O O O O Si Si O O O Si Si Si Si O O O O O Si O Si Si O O Si O O O Si Si Si O O Si O O O O O O O O O O Si Si O O Si O O O Hf Hf O O O O Hf Hf O O Hf O O O Hf Hf O Hf O O O O O O Hf Hf Hf O Hf Hf O O O O O O O O O Hf Hf Hf O O O O Hf Hf O O O Hf O O Hf O Hf Hf O Hf O O O O Hf O O O O B Th Th O O Th O O O B Th O O O O O O O O O Th O Th", "tags": "00011100100010000111001100100010110000110000111000011111110011111011111012211122112222122111112111222211121111111112222122222211112121212212222211111111111111111111111", "positions_angstrom": [[5.39, 8.342, 5.689], [2.246, 3.444, 5.773], [2.34, 6.485, 7.757], [3.763, 7.882, 10.847], [8.936, 5.735, 10.141], [7.996, 0.251, 10.281], [1.194, 2.421, 5.055], [0.856, 8.887, 6.271], [8.969, 4.263, 9.374], [4.861, 2.137, 6.387], [2.404, 6.354, 6.128], [0.125, 1.775, 7.38], [9.724, 8.661, 9.882], [1.341, 10.381, 5.834], [5.27, 7.155, 8.004], [6.27, 3.005, 6.399], [5.158, 4.375, 8.248], [3.188, 4.029, 9.822], [8.731, 1.552, 11.014], [4.029, 3.897, 12.324], [3.773, 2.955, 5.48], [7.704, 4.504, 8.283], [4.036, 6.729, 14.032], [1.597, 4.841, 11.847], [3.962, 6.274, 5.759], [1.108, 8.76, 7.869], [2.65, 8.298, 9.703], [6.443, 4.4, 7.252], [5.823, 9.786, 6.302], [7.312, 9.922, 5.714], [7.416, 4.135, 14.133], [1.628, 7.661, 5.533], [4.576, 1.515, 16.114], [4.516, 2.333, 11.909], [0.986, 2.712, 8.36], [5.941, 8.342, 8.86], [6.418, 5.698, 6.26], [5.719, 9.681, 7.931], [1.899, 4.117, 14.35], [9.982, 4.87, 13.509], [4.353, 1.982, 7.938], [0.433, 1.247, 5.877], [5.031, 0.62, 5.829], [8.786, 10.09, 6.266], [8.822, 4.737, 14.685], [5.216, 8.324, 10.287], [3.428, 8.925, 11.999], [1.553, 7.498, 8.77], [9.752, 8.802, 6.003], [9.444, 0.815, 5.414], [1.853, 4.984, 5.438], [1.061, 5.113, 13.371], [9.783, 7.086, 10.518], [3.099, 4.789, 11.248], [9.897, 8.588, 14.161], [10.293, 1.213, 10.989], [2.602, 7.323, 14.68], [5.102, 2.478, 10.384], [0.121, 3.906, 9.007], [8.699, 10.322, 7.882], [7.504, 8.293, 9.122], [3.692, 6.295, 11.128], [9.222, 1.82, 17.916], [0.68, 6.67, 9.79], [1.8, 1.719, 9.333], [2.088, 3.343, 7.372], [9.734, 7.357, 12.102], [8.496, 9.576, 9.303], [4.401, 3.182, 9.074], [8.472, 2.982, 10.238], [8.179, 0.131, 16.039], [5.295, 6.881, 6.402], [6.525, 8.862, 17.98], [8.132, -0.073, 23.706], [7.804, 8.677, 21.892], [5.328, 5.043, 19.592], [7.843, -0.044, 18.052], [3.596, 5.63, 18.833], [10.573, -0.068, 23.655], [5.276, 8.683, 21.696], [9.182, 8.822, 17.501], [2.481, 3.77, 18.612], [1.442, 3.427, 22.181], [2.882, 3.426, 23.708], [5.323, 6.932, 23.654], [9.278, 5.177, 23.281], [9.334, 3.44, 15.59], [8.132, 3.427, 23.71], [2.555, 1.677, 21.893], [10.41, 1.714, 19.561], [10.006, 9.811, 15.685], [2.623, 6.554, 16.123], [7.882, 3.349, 18.422], [3.936, -0.008, 19.789], [2.882, -0.074, 23.707], [9.197, 3.4, 19.936], [5.715, 6.424, 15.624], [6.499, -0.065, 20.02], [7.804, 1.678, 21.894], [4.027, 5.176, 23.282], [4.028, 8.675, 23.281], [6.692, 3.428, 22.182], [8.933, 5.008, 18.005], [10.197, 5.27, 19.593], [10.246, 8.65, 19.503], [2.554, 8.677, 21.893], [1.503, 1.961, 18.222], [6.082, 6.929, 19.934], [2.662, 8.903, 14.8], [1.161, 3.526, 20.128], [0.662, 9.262, 12.268], [6.563, 3.381, 20.062], [5.466, 2.874, 15.869], [2.965, 3.682, 16.685], [5.188, 1.554, 19.519], [1.441, -0.073, 22.182], [9.278, 1.678, 23.283], [10.573, 3.432, 23.652], [10.527, 1.684, 21.697], [1.176, 6.949, 20.016], [8.133, 6.927, 23.707], [1.442, 6.927, 22.179], [9.278, 8.677, 23.282], [2.882, 6.926, 23.705], [10.526, 8.686, 21.696], [10.526, 5.186, 21.696], [5.249, 8.814, 19.536], [1.22, -0.06, 19.942], [1.08, 5.209, 18.092], [2.259, 6.948, 18.09], [2.554, 5.176, 21.893], [2.418, -0.196, 18.29], [6.692, 6.927, 22.181], [1.157, 8.618, 18.039], [6.691, -0.074, 22.181], [6.39, 4.869, 17.923], [7.805, 5.176, 21.895], [10.573, 6.932, 23.652], [4.096, 3.265, 19.639], [4.027, 1.676, 23.283], [5.277, 1.683, 21.699], [5.322, 3.431, 23.654], [5.323, -0.071, 23.653], [5.276, 5.186, 21.698], [5.273, 7.267, 14.646], [7.583, 1.892, 14.536], [4.219, 4.551, 15.126], [4.056, 1.15, 17.616], [10.143, 1.026, 14.649], [7.684, 6.816, 17.332], [8.177, 1.609, 12.505], [8.662, 6.108, 15.512], [1.464, 6.656, 13.747], [10.287, 8.419, 12.862], [1.605, 0.088, 10.804], [5.498, 1.746, 13.036], [9.086, 7.025, 19.522], [3.646, 8.475, 18.333], [3.26, 1.274, 11.963], [3.267, 1.511, 15.104], [5.552, 0.392, 15.482], [9.198, -0.085, 19.617], [5.69, 8.439, 14.202], [1.156, 0.133, 16.574], [0.993, 2.325, 15.779], [6.637, 1.665, 18.067], [4.25, 10.169, 13.738]]}, "run_times": ["melt and quench of 2 cells with the learned potential PET-MAD, 64 runs (167 atoms): 2,367 to 5,486 s each on 4 vCPUs (AMD EPYC, Intel Xeon).", "r²SCAN relaxation, 128 runs (167 atoms): 151 to 1,305 s each on 16 vCPUs (AMD EPYC, Intel Xeon).", "HSE06 single point, 4 runs (167 atoms): 779 to 1,494 s each on 16 vCPUs (AMD EPYC, Intel Xeon)."]}